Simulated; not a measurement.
{"formula": "SbAs", "space_group": "R3m", "property": "relaxed structure and formation energy", "method": {"name": "r²SCAN+rVV10", "program": "dft", "known_error": "On compounds with a large volume per atom in our tests, it missed measured formation enthalpies by 0.06 eV per atom and volumes by 1.7% on average. Its competing phases and elements may have used one too. Put on one zero, their energies agreed within 0.13 meV per atom in nine of ten, but about one magnetic run in fifty ended in another state."}, "notes": ["A learned potential took the relaxation's first steps, and DFT finished it. No distortion of lower symmetry was looked for, except any that an order of spins or orbitals brings, so the crystal may be unstable against one.", "The values with spin–orbit coupling rest on a further run, with no atom moved. All the others leave it out.", "The hull is built from a list of measured and predicted phases of these elements, in the same method. Most of those were relaxed by a learned potential and then loosely by DFT, which in a few left the potential's cell as it was.", "The states at the Fermi level are averaged over about 0.1 eV.", "The formation energy is relative to rhombohedral Sb and grey As.", "The relaxed crystal is itself among the listed phases, one from the Materials Project."], "structure": {"cell": {"a": 4.056, "c": 10.891}, "sites": [["Sb", "3a", 0, 0, 0], ["As", "3a", 0, 0, 0.461]], "relaxed_in": "r²SCAN+rVV10", "before_relaxation": {"source": "a calculated one from the Materials Project", "space_group": "R3m", "cell": {"a": 4.065, "c": 11.15}, "sites": [["Sb", "3a", 0, 0, 0], ["As", "3a", 0, 0, 0.4582]]}}, "values": {"formation_energy_eV_per_atom": -0.011, "energy_above_hull_meV_per_atom": 0, "cohesive_energy_eV_per_atom": 2.94, "band_gap_eV": 0.0, "states_at_fermi_level_per_eV_per_atom": 0.09, "unenhanced_sommerfeld_coefficient_mJ_per_K2_per_mol_of_atoms": 0.21, "density_g_per_cm3": 6.31, "volume_Å3_per_atom": 25.86, "magnetic_order": "none", "formation_energy_with_spin_orbit_eV_per_atom": -0.009, "band_gap_with_spin_orbit_eV": 0.0, "states_at_fermi_level_with_spin_orbit_per_eV_per_atom": 0.09, "dimensions_of_bonding": 3, "is_polar": true, "nearest_neighbours_Å": {"Sb–As": 2.72}, "neighbours": {"Sb": "6 As (3 at 2.72 and 3 at 3.24 Å)", "As": "6 Sb (3 at 2.72 and 3 at 3.24 Å)"}, "lowest_mixture_of_other_formulas": [{"formula": "As", "share_of_atoms": 0.5}, {"formula": "Sb", "share_of_atoms": 0.5}], "energy_above_that_mixture_meV_per_atom": -11}, "measured": ["Measured: band gap 0 eV (metallic, no gap).", "Measured on SbAs (allemontite, R-3m): density 6.15 g/cm³.", "Measured on AsSb (allemontite, R-3m): density 6 g/cm³.", "Measured on SbAs (hexagonal, R-3m): density 6 g/cm³ (298 K).", "Measured on SbAs (R-3m): volume 25.35 Å³/atom (diffraction)."], "notes_on_the_results": {"notes": ["Through its 6 As, Sb shares edges with 12 Sb, and corners with 6 Sb (Sb–As–Sb 167°).", "The strongest bonds, judged by their lengths, form layers, but the longer bonds between those, of which the shortest is Sb–As at 3.24 Å, add up to enough for the network to count as three-dimensional. They wouldn't if all were about 0.1 Å longer, so calling it three-dimensional says little about how firmly the layers hold.", "An estimate puts this formula's other structure higher. It rests on a stored DFT result in the DFT code's r²SCAN+D3, shifted by a fit to the scale of the DFT code's r²SCAN+rVV10. Only the shift depends on a structure that a learned potential relaxed. The nearest is in space group Fm-3m, and is estimated to lie about 80 meV per atom higher.", "No moments survive from a start with parallel spins.", "It has no gap, as the valence and conduction bands overlap, by at least 0.56 eV.", "With spin–orbit coupling it has no gap, as the valence and conduction bands overlap by at least 0.48 eV. Without it there is none, as they overlap by at least 0.56 eV. The two overlaps come from different k-points, so a change in them needn't all be the coupling's."]}, "run_times": {"relaxation_and_ground_state": ["r²SCAN+rVV10 single point, 3 runs (2 atoms): from 5 s (6×6×6 k-mesh, light settings) to 6 s (6×6×6 k-mesh, spin-polarised, light settings) on 4 vCPUs (AMD EPYC), summing to 17 s.", "r²SCAN+rVV10 relaxation, 2 runs (2 atoms): 9 s (7×7×7 k-mesh, 8 steps) and 11 s (9×9×9 k-mesh, 6 steps) on 4 vCPUs (AMD EPYC).", "r²SCAN+rVV10 relaxation (2 atoms, 16×16×16 k-mesh, 6 steps): 16 s on 16 vCPUs (AMD EPYC).", "r²SCAN+rVV10 single point with band energies, 3 runs (2 atoms, 1,024 k-points): from 8 s (bands at 37 k-points) to 11 s (bands at 417 k-points) on 4 vCPUs (AMD EPYC), summing to 27 s.", "r²SCAN+rVV10 single point with band energies (2 atoms, 1,024 k-points, bands at 1,486 k-points): 11 s on 16 vCPUs (AMD EPYC).", "r²SCAN+rVV10 single point with density of states (2 atoms, 14×14×14 k-mesh): 16 s on 4 vCPUs (AMD EPYC).", "r²SCAN+rVV10+SOC single point with density of states (2 atoms, 14×14×14 k-mesh): 13 s on 16 vCPUs (AMD EPYC).", "r²SCAN+rVV10+SOC single point with band energies (2 atoms, 14×14×14 k-mesh, bands at 11 k-points): 9 s on 16 vCPUs (AMD EPYC).", "Together these used 18 vCPU-minutes."]}}